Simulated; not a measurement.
{"formula": "LiRhGa5", "space_group": "P4/mmm", "property": "optical response and colour of a metal", "method": {"name": "r²SCAN", "program": "dft", "known_error": "In our tests on 21 metals, its reflectance near 633 nm missed the measured one by 4 percentage points in the median, but by 19 to 28 in copper, TiN and AuAl₂, and in an earlier test by 38 in VN."}, "notes": ["The spectrum is that of independent particles, without local fields or spin–orbit coupling. The free electrons' damping isn't calculated, but taken as 0.1 eV. The transitions between bands are smeared by 0.1 eV, and their lifetimes, which would smooth peaks and dips, are left out.", "A reflectance is a flat surface's at normal incidence, and the colour is that of its mirror reflection in daylight. They and ε are means over polarisations. The film is free-standing and has that mean ε, and the sunlight is AM1.5G. The sphere is far smaller than the wavelength, and a value for a range is a mean over photon energy.", "The lowest plasmon is taken as the first energy at which ε₁ rises through zero with an ε₂ under 2, or under 5 if that zero is sharp. The strongest peak of energy loss can lie far higher. Over 8 eV ε₁ often grazes zero, so the plasmon can be many eV wide, and another zero could have counted. Its energy hasn't been tested against measurement."], "structure": {"cell": {"a": 4.31, "c": 6.076}, "sites": [["Li", "1a", 0, 0, 0], ["Rh", "1b", 0, 0, 0.5], ["Ga", "1c", 0.5, 0.5, 0], ["Ga", "4i", 0, 0.5, 0.2796]], "relaxed_in": "r²SCAN", "starting_structure": "a calculated one from the Alexandria database"}, "values": {"unscreened_plasma_energy_of_free_electrons_eV": 5.86, "least_unscreened_plasma_energy_over_polarisations_eV": 5.62, "polarisation_of_plasmon_and_onset": "along c", "lowest_plasmon_eV": 14.78, "interband_onset_eV": null, "reflectance_percent": {"450 nm": 60, "550 nm": 67, "633 nm": 64, "650 nm": 64}, "permittivity_at_633_nm": {"ε1": -8.5, "ε2": 26}, "interband_ε2": {"0.5 eV": 66, "0.75 eV": 60, "1 eV": 51, "1.25 eV": 36, "1.5 eV": 31, "2 eV": 25, "3 eV": 14, "5 eV": 7.0}, "plasmonic_quality_−ε1/ε2_at_633_nm": 0.33, "colour_CIELAB": {"L*": 85, "a*": -3, "b*": 5, "C*": 5}, "sunlight_absorbed_by_an_opaque_piece_percent": 31, "daylight_through_a_10_nm_film_percent": 18, "width_of_hyperbolic_range_eV": 0.0, "absorption_of_a_small_sphere_in_water_um2_per_um3": {"400 to 700 nm": 13, "700 to 1350 nm": 3.8}, "mean_interband_ε2_from_800_to_2500_nm": 48}, "ground_state": {"method": "r²SCAN", "program": "dft", "energy_above_hull_meV_per_atom": 31, "magnetic_order": "none"}, "notes_on_the_results": {"notes": ["The free electrons' plasma energy is 5.86 eV (5.6 across c and 6.3 along c). The plasmon is given for light polarised along c, where the crystal conducts best. With the transitions between bands, the lowest plasmon lies at 14.78 eV, where that polarisation's ε₁ rises through zero and ε₂, with the free electrons' part, is 0.46.", "For light polarised along c, the ε₂ of the transitions between bands is already over 1 at 0.3 eV, the lowest energy that is looked at, so no onset is given. A clear window, in which it stays under 1 just above the plasmon, is looked for only where the plasmon lies under 5 eV.", "At 633 nm, by axis, ε is −12 + 26i across c and −0.82 + 24i along c. Depending on the polarisation, it reflects 68% across c and 57% along c, a contrast of 11 points.", "The absorption of a small sphere of it in water has no strong, clear peak between 0.5 and 5 eV, but rises to 63 μm² per μm³ by 5 eV. The sphere's plasmon needs ε₁ near −3.5 and a small ε₂."]}, "run_times": {"this_property": ["r²SCAN single point with independent-particle optics (7 atoms, 490 k-points, 245-point k-mesh for the optics, 85 bands, k·p interpolation between the k-points): 66 s on 4 vCPUs (Intel Xeon)."]}}